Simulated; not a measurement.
{"formula": "La4RhPtAu2", "space_group": "P2/m", "property": "relaxed structure and formation energy", "method": {"name": "r²SCAN", "program": "our DFT code", "known_error": "On alloys and other crystals with few anions or none in our tests, it missed measured formation enthalpies by 0.05 eV per atom and volumes by 1.5% on average. Its competing phases and elements may have used any of our builds. Put on one zero, their energies agreed within 0.13 meV per atom in nine of ten, but about one magnetic run in fifty ended in another state."}, "notes": ["A learned potential took the relaxation's first steps, and DFT finished it. No distortion of lower symmetry was looked for, except any that an order of spins or orbitals brings, so the crystal may be unstable against one.", "The values with spin–orbit coupling rest on a further run, with no atom moved. All the others leave it out. In our tests on six compounds, our DFT code and VASP differed by 0.01 eV per atom on average in the coupling's effect on the formation energy.", "The hull is built from a list of measured and predicted phases of these elements, in the same method. Most of those were relaxed by a learned potential and then loosely by DFT, which in a few left the potential's cell as it was.", "In our tests the cohesive energies of 22 transition metals missed by 0.4 eV per atom on average, and a compound carries its elements' errors in proportion.", "The states at the Fermi level are averaged over about 0.1 eV.", "A label such as La1 counts that element's sites, in the structure's order.", "The formation energy is relative to double hcp La, fcc Rh, fcc Pt and fcc Au.", "Our list of phases has no other structure of this formula, so none was compared."], "structure": {"cell": {"a": 7.374, "b": 4.256, "c": 7.589, "beta": 108.93}, "sites": [["La", "2m", 0.2521, 0, 0.773], ["La", "2n", 0.2364, 0.5, 0.2251], ["Rh", "1a", 0, 0, 0], ["Pt", "1e", 0.5, 0.5, 0], ["Au", "1f", 0, 0.5, 0.5], ["Au", "1g", 0.5, 0, 0.5]], "relaxed_in": "r²SCAN", "before_relaxation": {"source": "a calculated one from the Alexandria database", "space_group": "P2/m", "cell": {"a": 7.402, "b": 4.265, "c": 7.612, "beta": 108.82}, "sites": [["La", "2m", 0.2524, 0, 0.7732], ["La", "2n", 0.2368, 0.5, 0.2253], ["Rh", "1a", 0, 0, 0], ["Pt", "1e", 0.5, 0.5, 0], ["Au", "1f", 0, 0.5, 0.5], ["Au", "1g", 0.5, 0, 0.5]]}}, "values": {"formation_energy_eV_per_atom": -0.935, "energy_above_hull_meV_per_atom": 37, "cohesive_energy_eV_per_atom": 5.15, "band_gap_eV": 0.0, "states_at_fermi_level_per_eV_per_atom": 0.54, "unenhanced_sommerfeld_coefficient_mJ_per_K2_per_mol_of_atoms": 1.28, "density_g_per_cm3": 9.2, "volume_Å3_per_atom": 28.16, "magnetic_order": "none", "formation_energy_with_spin_orbit_eV_per_atom": -0.922, "band_gap_with_spin_orbit_eV": 0.0, "states_at_fermi_level_with_spin_orbit_per_eV_per_atom": 0.57, "dimensions_of_bonding": 3, "is_polar": false, "nearest_neighbours_Å": {"La–Rh": 2.92, "La–Pt": 2.97, "La–Au": 3.12}, "neighbours": {"La1": "1 Rh at 2.92 Å, 2 Pt at 2.97 Å and 3 Au (2 at 3.13 and 1 at 3.18 Å)", "La2": "2 Rh at 2.92 Å, 1 Pt at 2.97 Å and 3 Au (1 at 3.12 and 2 at 3.17 Å)", "Rh": "6 La at 2.92 Å [octahedron, angles 87 to 93°]", "Pt": "6 La at 2.97 Å [octahedron, angles 87 to 93°]", "Au1": "6 La (2 at 3.12 and 4 at 3.13 Å) [octahedron, angles 84 to 96°]", "Au2": "6 La (4 at 3.17 and 2 at 3.18 Å) [octahedron, angles 84 to 96°]"}, "lowest_mixture_of_other_formulas": [{"formula": "La2PtAu", "space_group": "Pmma", "share_of_atoms": 0.5, "formation_energy_eV_per_atom": -1.089, "structure_is_from": "our own calculations"}, {"formula": "LaAu", "space_group": "Cmcm", "share_of_atoms": 0.25, "formation_energy_eV_per_atom": -0.9, "structure_is_from": "the Materials Project"}, {"formula": "LaRh", "space_group": "P6_3/mmc", "share_of_atoms": 0.25, "formation_energy_eV_per_atom": -0.812, "structure_is_from": "Alexandria"}], "energy_above_that_mixture_meV_per_atom": 37}, "notes_on_the_results": {"notes": ["No lower state came from starting with parallel or opposed spins."]}, "run_times": {"relaxation_and_ground_state": ["The learned potential PET-MAD, first guess at the structure, which DFT may not use (8 atoms): 19 s on 4 vCPUs (AMD EPYC).", "Our DFT code, r²SCAN single point, 8 runs (8 atoms): from 14 s (128 k-points, light settings) to 41 s (128 k-points, spin-polarised, light settings) on 4 vCPUs (AMD EPYC), summing to 3.8 min.", "Our DFT code, r²SCAN single point, 3 runs: from 14 s (8 atoms, 384 k-points) to 25 s (16 atoms, 4×4×4 k-mesh, spin-polarised, light settings) on 16 vCPUs (AMD EPYC), summing to 59 s.", "Our DFT code, r²SCAN relaxation (8 atoms, 168 k-points, 5 steps): 14 s on 16 vCPUs (AMD EPYC).", "Our DFT code, r²SCAN single point with band energies (8 atoms, 224 k-points, bands at 311 k-points): 18 s on 16 vCPUs (AMD EPYC).", "Our DFT code, r²SCAN single point with density of states (8 atoms, 80 k-points, 640-point k-mesh for the density of states): 12 s on 16 vCPUs (AMD EPYC).", "Our DFT code, r²SCAN+SOC single point with density of states (8 atoms, 80 k-points, 640-point k-mesh for the density of states): 51 s on 16 vCPUs (AMD EPYC).", "Together these used 57 vCPU-minutes."]}}